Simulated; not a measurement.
{"formula": "WFeP", "space_group": "Pnma", "property": "magnetic ordering temperature, exchange couplings and magnons", "method": {"name": "r²SCAN linear response, with a classical Monte Carlo", "program": "The DFT code and UppASD 6.0.2"}, "notes": ["The spins are turned slightly, with all the electrons free to relax, and the energy is mapped on E = −Σ J e·e over pairs of unit vectors, so a positive J favours parallel spins.", "The model leaves out anisotropy, which can hold a collinear order against a small gain.", "The Curie–Weiss temperature is much rougher than an ordering temperature, and can have the wrong sign where couplings compete.", "A coupling's neighbours are the number of such pairs that an atom of its first site has, on average.", "The values leave out spin–orbit coupling.", "The remaining notes are on the crystal's structure and ground state.", "r²SCAN puts the magnetic metals Cr, Fe and Co too low in energy beside many of their compounds, so one that has been made can seem unstable, most of all where that element is among its competing phases."], "caution": "Some of these results are doubtful; see the notes after them.", "values": {"neel_temperature_K": null, "mean_field_temperature_K": null, "curie_weiss_temperature_K": 15, "model_keeps_the_order": false, "magnon_bandwidth_meV": null, "mean_spins_with_what_they_induce_μB": {"W": 0.31}, "chief_couplings": [{"pair": "W–W", "distance_Å": 2.93, "neighbours": 2, "spins": "opposed", "J_meV": 0.83}, {"pair": "W–W", "distance_Å": 3.12, "neighbours": 2, "spins": "opposed", "J_meV": -0.9}, {"pair": "W–W", "distance_Å": 3.64, "neighbours": 2, "spins": "parallel", "J_meV": 4.21}, {"pair": "W–W", "distance_Å": 4.61, "neighbours": 4, "spins": "parallel", "J_meV": 0.37}, {"pair": "W–W", "distance_Å": 4.79, "neighbours": 4, "spins": "opposed", "J_meV": 0.31}, {"pair": "W–W", "distance_Å": 5.92, "neighbours": 2, "spins": "opposed", "J_meV": -1.07}, {"pair": "W–W", "distance_Å": 7.28, "neighbours": 2, "spins": "parallel", "J_meV": 0.62}]}, "structure": {"cell": {"a": 5.871, "b": 3.638, "c": 6.68}, "sites": [["W", "4c", 0.0274, 0.25, 0.1703], ["Fe", "4c", 0.1403, 0.25, 0.5643], ["P", "4c", 0.2724, 0.25, 0.8777]], "relaxed_in": "r²SCAN", "starting_structure": "a calculated one, made by putting other elements into a structure from the Materials Project or the Crystallography Open Database and relaxing it with the learned potential PET-OMat"}, "ground_state": {"method": "r²SCAN", "program": "dft", "energy_above_hull_meV_per_atom": 24, "magnetic_order": "antiferromagnetic", "kind_of_order_is_decided_in_this_method": false}, "notes_on_the_results": {"notes": ["No d or f shell in it has a moment of over 0.25 μB, so the model takes the atoms with the largest moments for its spins. Such moments needn't act as rigid spins, so its temperatures may be far off.", "In this calculation it is a metal.", "All of one atom's couplings add up to: W +11.0 meV. In such a sum each counts as positive where it favours this order. The model fades them out between 12 and 24 Å, and each sum is of the faded ones, though the chief couplings are given whole. In the model, parallel spins lie 3.6 meV per spin above this order, with the structure held.", "Cooled in UppASD, the model ends in a spiral or canted state, 2.9 meV per spin below this order. That gain is 34.5% of the cooled state's energy. In that state the W–W pairs at 5.92 Å that are opposed in this order have a mean cosine of +0.12, and the W–W pairs at 7.18 Å that are parallel in this order have a mean cosine of −0.99.", "In a classical Monte Carlo (UppASD) the cooled state orders at 49 K, against 65 K in mean field. Since that state isn't the collinear order that was calculated, neither of its temperatures is given as a value. Couplings from small turns may not hold so far from the calculated order, so they suggest only that turning some spins would lower it. Moments this small change their size as they turn, which the model leaves out, so the temperatures may be wrong by a factor of two or more.", "The response is on a k-mesh of 686 points, with a smearing of 0.1 eV.", "A metal's distant couplings converge slowly. In our test on 142 metals of up to 16 atoms, by the force theorem, a k-mesh 1.5 times as fine, with the couplings faded out by 36 Å, changed the mean-field temperature by a median 1%. It changed those stiffnesses and magnon speeds that we would give as values by a median 3%, and one in ten by over 14%, and it reversed the order's stability against small turns in 9 of the metals.", "The remaining notes are on the crystal's structure and ground state.", "The magnetic order is undecided, since the lowest states are too close to rank with confidence. DFT often gives a metal weak moments that the real one lacks, so this one's may not be real."]}, "run_times": {"this_property": ["r²SCAN single point (12 atoms, 108 k-points, spin-polarised, light settings): 12 s on 4 vCPUs (AMD EPYC).", "r²SCAN single point with exchange couplings (12 atoms, 686 k-points, spin-polarised): 46 min on 60 vCPUs (Intel Xeon).", "UppASD, classical Heisenberg Monte Carlo temperature scan with the model's ground state (4 spins and 3,276 couplings per cell, supercells of some thousands of spins): 5.7 min on 4 vCPUs (AMD EPYC).", "Together these used 46 vCPU-hours."]}}